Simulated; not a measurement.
{"compound": "Mo(C9H15N2Si)2O2", "formula": "C18H30MoN4O2Si2", "g_per_mol": 486.6, "ligands_with_charges_guessed_from_their_bond_lengths": {"C9H15N2Si": "Cc1cccc([N-][Si](C)(C)C)n1, bound by 2 N", "O": "[O-2], bound by 1 O"}, "crystal": "The start is a measured structure (at 293 K, Kay Lee et al., 2000, doi:10.1039/a907811h; COD 7009001). As it's used here, it's in P2_1/c and is made of molecules, with 4 C18H30MoN4O2Si2 in a primitive cell.", "method": "Plane-wave PAW DFT in VASP 6.6.1, at 520 eV, without spin–orbit coupling. rev-vdW-DF2 relaxed the crystal, with its cell and in its starting symmetry unless a mode at Γ proved clearly unstable, and the free molecule. r²SCAN-D4, r²SCAN+rVV10 and, in all but the dearest crystals, PBE0-D4 are single points on those structures. The compound is taken to stay this crystal and to evaporate whole: melting, other crystal forms, the loss of a ligand and decomposition weren't calculated, so a value doesn't show that it can be sublimed. Each molecule is in a cube that keeps it over 9 Å from its images, with a dipole correction. The crystal's k-mesh is 2×2×2 for its energies, in a primitive cell of 11.6×13.8×14.0 Å, and repeats over at least 10.5 Å for its relaxation. PBE0's exact exchange is cut off at 7 Å in both phases. No larger or smaller molecule was tried in the vapour. Its vibrations weren't calculated, so it has no vapour pressure, and the crystal's stability is untested.", "known_errors": ["In a check against measurements, rev-vdW-DF2 met our marks for enthalpies and temperatures, but missed our mark for changes between like compounds. They're mostly halides, carbonyls, cyclopentadienyls and β-diketonates, with no amide or alkoxide. Some vibrations, single points and gases' shapes were redone after its first scores.", "On 69 measured crystals the enthalpy's mean error was 13% in rev-vdW-DF2, 13% in r²SCAN-D4, 19% in r²SCAN+rVV10 and 11% in PBE0-D4, with biases of +8%, +3%, +17% and +3%. Part of that is the measurements', as two of one compound differ by 13% on average, in the 39 that have several. In rev-vdW-DF2 the change between 92 like pairs was off by 14 kJ/mol (81% of its mean size), with the right sign in 40 of the 53 changes of 10 kJ/mol or more.", "On 29, the kelvins at which a measured pressure is reached were off by 8%, 12%, 8% and 12%, in that order of methods, and the pressures by a mean 1.0, 1.6, 1.0 and 1.7 powers of ten. For the 16 metal-organics, hypothetical packings included, log10 of the calculated pressure over the measured one averaged +1.2, +1.9, +0.1 and +2.4, and 9 M(acac)3's entropies of sublimation were 12 to 20% too high, which r²SCAN+rVV10's high enthalpies offset.", "Hypothetical packings were off by 24% in 25 enthalpies and 15% in 6 temperatures, in rev-vdW-DF2. The worst temperature, ZrBr4's, was off by -44%.", "A second DFT program, our DFT code, repeated 44 early crystals' static energies on the same structures. It differed by a mean 1.5% in r²SCAN+rVV10, but was always lower in rev-vdW-DF2: by 4 to 7% for compounds with carbon, and by up to 18% for halides.", "In small crystals, 680 eV (six tested) or finer grids (five) moved the static energies by 0.6% at most. Another 3 Å on the least vacuum and the mesh's least repeat (eleven) moved them by up to 0.3%, or 2% in SbI3. A larger cell for the vibrations moved six crystals' entropies by up to 1.6%, and their lowest optical modes by up to 7%, but in 39 whose first cell had forces of over 0.04 eV/Å it moved the entropy by up to 6%, and in 17 of those a low mode by 10 to 58%. ", "For a random 30 early molecules of over 35 atoms, a longer search of the gas's shapes, from another seed, gained at most 0.6 kJ/mol (0.3% of the static energy). "], "spin": {"net_unpaired_electrons": "0", "about": "No other spin of the crystal's own molecule was calculated."}, "sublimation": [{"change": "Mo(C9H15N2Si)2O2, crystal → Mo(C9H15N2Si)2O2, gas", "static_energy_kJ_per_mol": {"rev-vdW-DF2": 162.7, "r²SCAN-D4": 151.8, "r²SCAN+rVV10": 168.4, "PBE0-D4": 149.7, "range": "18.7 kJ/mol, 12% of their mean size"}, "enthalpy_at_298_K_kJ_per_mol_guessed_as_2RT_less": {"rev-vdW-DF2": 157.8, "r²SCAN-D4": 146.9, "r²SCAN+rVV10": 163.4, "PBE0-D4": 144.7, "range": "18.7 kJ/mol, 12% of their mean size"}}], "parts_of_the_first_static_energy_kJ_per_mol": {"parting_the_rigid_molecules_in_rev-vdW-DF2": 169.8, "their_relaxing_in_the_gas_in_rev-vdW-DF2": -7.1, "the_D4_term_of_r²SCAN-D4": 96.7, "the_D4_term_of_PBE0-D4": 157.8}, "in_rev-vdW-DF2": {"mean_bonds_Å": {"measured": {"Mo–O": 1.693, "Mo–N": 2.21}, "relaxed_crystal": {"Mo–O": 1.722, "Mo–N": 2.211}, "gas": {"Mo–O": 1.715, "Mo–N": 2.224}}, "crystal": {"density_g_per_cm3": 1.46, "short_contacts_between_molecules_Å": {"O···H": 2.27, "C···H": 2.73, "H···H": 2.22, "Mo···C": 4.18}, "space_group": "P2_1/c", "hall_symbol": "-P 2ybc", "cell_Å_and_degrees": [13.833, 11.61, 13.971, 90.0, 99.365, 90.0], "fractional_sites": "Mo 0.2389 0.5750 0.5344; Si 0.2901 0.8592 0.4681; Si 0.1856 0.3044 0.6142; O 0.3243 0.6163 0.6320; O 0.1260 0.5881 0.5705; N 0.1625 0.5693 0.3709; N 0.3479 0.4743 0.4531; N 0.2505 0.7150 0.4452; N 0.2411 0.3964 0.5379; C 0.0805 0.5659 0.2080; C 0.4459 0.3739 0.3561; C 0.1149 0.6769 0.1944; C 0.4051 0.2699 0.3806; C 0.1058 0.5131 0.2986; C 0.4149 0.4768 0.3934; C 0.1737 0.7347 0.2697; C 0.3358 0.2677 0.4423; C 0.0705 0.3958 0.3205; C 0.4538 0.5918 0.3691; C 0.3826 0.9020 0.3895; C 0.1760 0.9506 0.4429; C 0.3488 0.8750 0.5978; C 0.1760 0.3885 0.7267; C 0.0615 0.2565 0.5527; C 0.2666 0.1754 0.6474; C 0.1960 0.6776 0.3594; C 0.3084 0.3737 0.4787; H 0.0344 0.5202 0.1491; H 0.5021 0.3759 0.3097; H 0.0963 0.7201 0.1244; H 0.4275 0.1890 0.3504; H 0.2017 0.8205 0.2581; H 0.3031 0.1873 0.4613; H 0.1321 0.3415 0.3542; H 0.0327 0.3532 0.2547; H 0.0188 0.4024 0.3725; H 0.4712 0.6449 0.4350; H 0.3985 0.6388 0.3178; H 0.5202 0.5812 0.3358; H 0.3579 0.8900 0.3111; H 0.4510 0.8525 0.4102; H 0.4012 0.9939 0.4021; H 0.1317 0.9297 0.3722; H 0.1928 0.0433 0.4419; H 0.1305 0.9357 0.4997; H 0.4031 0.8066 0.6185; H 0.2951 0.8707 0.6477; H 0.3863 0.9592 0.6079; H 0.2482 0.4224 0.7598; H 0.1484 0.3332 0.7804; H 0.1256 0.4619 0.7105; H 0.0123 0.3302 0.5320; H 0.0269 0.2012 0.6018; H 0.0665 0.2060 0.4868; H 0.3450 0.1983 0.6602; H 0.2550 0.1076 0.5918; H 0.2497 0.1372 0.7151"}, "gas": {"Mo(C9H15N2Si)2O2": {"search": "The learned potential OrbMol-v2 relaxed 24 shaken starts, with any groups turned, and no other isomer tried. DFT relaxed the shape that it has in the crystal's start, and the potential's lowest. The first ended lower, by 1.0 kJ/mol.", "ligand_atoms_at_bonding_distance": "Mo has 4 N and 2 O", "dipole_D": 5.26, "structure_Å": "Mo 0.798 0.098 -0.486; Si 2.462 -2.037 1.745; Si -0.574 2.008 -2.941; O 2.161 1.054 -0.085; O 1.130 -0.665 -1.989; N -1.026 -1.336 0.048; N -0.604 1.313 0.960; N 1.020 -1.378 0.960; N -0.586 1.449 -1.265; C -2.867 -2.694 0.682; C -2.070 2.447 2.440; C -2.065 -3.327 1.637; C -2.686 3.058 1.341; C -2.312 -1.684 -0.110; C -1.015 1.560 2.213; C -0.736 -2.959 1.801; C -2.259 2.798 0.046; C -3.105 -0.956 -1.152; C -0.301 0.849 3.322; C 2.311 -1.913 3.619; C 2.641 -3.836 1.225; C 3.964 -1.081 1.183; C 1.195 2.441 -3.383; C -1.211 0.648 -4.062; C -1.642 3.544 -3.162; C -0.230 -1.935 0.973; C -1.182 1.902 -0.123; H -3.912 -2.976 0.549; H -2.403 2.650 3.458; H -2.487 -4.117 2.263; H -3.517 3.749 1.502; H -0.105 -3.439 2.548; H -2.737 3.266 -0.811; H -2.594 -1.009 -2.124; H -3.195 0.112 -0.893; H -4.113 -1.381 -1.249; H 0.786 0.984 3.222; H -0.496 -0.235 3.274; H -0.623 1.219 4.304; H 1.395 -2.381 4.011; H 2.315 -0.861 3.945; H 3.170 -2.412 4.096; H 1.804 -4.470 1.551; H 3.566 -4.260 1.649; H 2.710 -3.908 0.128; H 3.898 -0.017 1.448; H 4.099 -1.141 0.092; H 4.860 -1.509 1.662; H 1.605 3.192 -2.689; H 1.246 2.853 -4.403; H 1.842 1.552 -3.338; H -0.674 -0.294 -3.868; H -1.047 0.922 -5.117; H -2.290 0.477 -3.925; H -1.356 4.359 -2.479; H -2.717 3.340 -3.036; H -1.499 3.912 -4.192"}}}, "run_times": ["r²SCAN single point on a molecule, to choose its spin, in VASP (57 atoms): 261 s on 16 vCPUs (Intel Xeon).", "rev-vdW-DF2 relaxation of a crystal and its cell in VASP (228 atoms): 2,454 s on 32 vCPUs (AMD EPYC).", "single points on a crystal, up to r²SCAN+rVV10, in VASP (228 atoms): 1,812 s on 32 vCPUs (AMD EPYC).", "single points on a crystal, up to PBE0, in VASP (228 atoms): 14,408 s on 32 vCPUs (AMD EPYC).", "rev-vdW-DF2 single point on a molecule in its crystal's shape, in VASP (57 atoms): 225 s on 16 vCPUs (AMD EPYC).", "a search of a molecule's shapes, with the learned potential OrbMol-v2 (57 atoms): 148 s on 8 vCPUs (Intel Xeon).", "rev-vdW-DF2 relaxation of a molecule in VASP, 2 runs (57 atoms): 2,701 to 3,676 s each on 16 vCPUs (AMD EPYC).", "single points on a molecule, up to r²SCAN+rVV10, in VASP (57 atoms): 889 s on 16 vCPUs (AMD EPYC).", "single points on a molecule, up to PBE0, in VASP (57 atoms): 556 s on 16 vCPUs (AMD EPYC)."]}